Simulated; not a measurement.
{"material": "amorphous Be₂In₂O₅ on GaN", "family": "amorphous insulators on GaN and silicon carbide", "design": {"channel": "GaN", "host": "In", "guest": "Be", "share": 0.5, "nitrogen": 0}, "what": "one cell of amorphous Be₂In₂O₅", "formula": "Be28In28O70", "method": "Quenched from the melt with the learned potential PET-MAD, which also gave the vibrations, and relaxed with its cell in r²SCAN (our DFT code). The gap with vibrations is from one snapshot, so its difference from the gap at rest is noisy. A gap is at Γ. It passes over one filled level for every 20 anions, and up to as many empty ones that are spread over fewer than ten atoms. The optical permittivity is from r²SCAN in VASP.", "check_against_measurements": {"summary": "Barriers for holes were compared with 18 photoemission values from three groups, mostly of simple oxides on GaN. A change of insulator within one group's values was 0.63 eV off, against 1.03 eV for predicting no change, but among the metal oxides alone it was hardly better than predicting no change. Barriers for electrons failed the same check (1.6 eV off, no better than no change), and oxynitrides, the interface's own dipole and the other properties are unchecked.", "properties": {"barrier for holes": {"bar": "missed, with an error in a change of 0.63 eV, where 0.5 was allowed and predicting no change gives 1.03", "least_change_taken_as_resolved": "0.65 eV"}}, "failed": {"barrier for electrons": "an error in a change of 1.63 eV, against a bar of 0.50 and 1.60 for predicting no change"}}, "known_limit": "Against 12 measured cases on GaN and SiC, ten of this method's conduction edges were within about 0.8 eV, as often high as low. MgO's was about 3 eV too low, and that of an oxide of Al and Ti 1.5 eV too high. So a change in the barrier for electrons between insulators was no better than predicting none.", "caveats": ["By our own rule, a cell is partly crystallised if its cations' strongest Bragg peak is over half a perfect crystal's. Glassy ones have 0.15 to 0.4 of it, and some lie between.", "The hybrid's gaps of these glasses can miss those of real films by about 2 eV either way. Silica's is 9.9 eV against a measured 8.9 (Afanas'ev and Stesmans, 2000), and MgO's barriers on GaN are 2.3 eV for holes and 0.1 for electrons, against a measured 1.2 and 2.8 (Supardan and colleagues, 2019)."], "quench_ps": 15.0, "partly_crystallised": false, "density_g_cm3": 5.145, "optical_permittivity_zz": 3.579, "gap_ev": {"r2scan": 2.236, "hse06": 3.262, "dielectric_dependent_pbe0": 4.272, "dielectric_dependent_pbe0_with_vibrations": 4.121}, "cations": {"Be": {"anions_around": 3.571, "median_bond_angstrom": 1.598}, "In": {"anions_around": 5.393, "median_bond_angstrom": 2.151}}, "largest_force_left_ev_angstrom": 0.056, "structure_from_learned_potential": {"lattice_angstrom": [[11.395, 0.0, 0.0], [0.0, 11.395, 0.0], [0.0, 0.0, 11.395]], "sites_fractional": [["Be", 0.5393, 0.1149, 0.9317], ["In", 0.063, 0.4016, 0.2484], ["O", 0.4175, 0.599, 0.2361], ["O", 0.1279, 0.4632, 0.673], ["In", 0.0051, 0.8307, 0.6673], ["Be", 0.7406, 0.872, 0.632], ["O", 0.2206, 0.1359, 0.2411], ["Be", 0.588, 0.7449, 0.0167], ["In", 0.2882, 0.3967, 0.4549], ["O", 0.8445, 0.7886, 0.5885], ["O", 0.0467, 0.5829, 0.8638], ["O", 0.3847, 0.771, 0.6563], ["In", 0.4409, 0.8957, 0.5229], ["O", 0.0962, 0.7983, 0.9767], ["Be", 0.0993, 0.1233, 0.304], ["O", 0.677, 0.2846, 0.4411], ["Be", 0.4445, 0.2663, 0.5778], ["O", 0.7208, 0.8152, 0.0031], ["Be", 0.5322, 0.9557, 0.1261], ["In", 0.2775, 0.8811, 0.7663], ["O", 0.7168, 0.3174, 0.685], ["O", 0.2654, 0.374, 0.2655], ["In", 0.8473, 0.0418, 0.2205], ["O", 0.8668, 0.676, 0.1389], ["O", 0.4331, 0.0438, 0.1658], ["O", 0.5071, 0.7484, 0.9016], ["O", 0.3656, 0.5335, 0.7857], ["In", 0.7313, 0.3879, 0.2842], ["Be", 0.1353, 0.686, 0.8867], ["In", 0.7479, 0.221, 0.0114], ["O", 0.9986, 0.1348, 0.2173], ["In", 0.2785, 0.0356, 0.0719], ["O", 0.3575, 0.0142, 0.662], ["O", 0.1299, 0.2338, 0.6301], ["O", 0.1806, 0.7771, 0.3392], ["Be", 0.7929, 0.7825, 0.8721], ["Be", 0.7973, 0.3759, 0.7847], ["O", 0.953, 0.4954, 0.0411], ["O", 0.6611, 0.9744, 0.1869], ["Be", 0.475, 0.4663, 0.7239], ["O", 0.3374, 0.2381, 0.0785], ["O", 0.7829, 0.016, 0.6454], ["Be", 0.8667, 0.6613, 0.5527], ["In", 0.5575, 0.7286, 0.7265], ["Be", 0.0323, 0.1749, 0.0875], ["O", 0.0666, 0.5965, 0.2271], ["O", 0.5131, 0.1903, 0.6627], ["Be", 0.6966, 0.9446, 0.0452], ["O", 0.0962, 0.422, 0.4279], ["Be", 0.6021, 0.258, 0.7536], ["O", 0.9227, 0.2689, 0.5206], ["In", 0.7722, 0.1712, 0.5533], ["O", 0.1156, 0.894, 0.5394], ["O", 0.2761, 0.5773, 0.4864], ["O", 0.5209, 0.365, 0.817], ["O", 0.4754, 0.243, 0.2607], ["In", 0.4255, 0.4243, 0.1852], ["O", 0.4115, 0.1293, 0.8638], ["Be", 0.4626, 0.1867, 0.1299], ["O", 0.6056, 0.4204, 0.1526], ["Be", 0.1532, 0.332, 0.7178], ["O", 0.5612, 0.9781, 0.9775], ["O", 0.6167, 0.8498, 0.5656], ["O", 0.7525, 0.3811, 0.9138], ["Be", 0.9318, 0.582, 0.9381], ["Be", 0.1863, 0.8763, 0.4299], ["O", 0.1874, 0.3244, 0.8492], ["In", 0.0261, 0.9646, 0.918], ["Be", 0.2453, 0.7951, 0.0022], ["O", 0.9289, 0.4141, 0.762], ["O", 0.8065, 0.5403, 0.5518], ["In", 0.5945, 0.6407, 0.2603], ["O", 0.6414, 0.6271, 0.0658], ["O", 0.6501, 0.1556, 0.8442], ["O", 0.825, 0.6543, 0.9096], ["O", 0.7041, 0.8302, 0.7691], ["O", 0.9005, 0.8772, 0.8296], ["O", 0.5582, 0.2062, 0.0354], ["O", 0.7591, 0.2169, 0.2008], ["O", 0.0045, 0.637, 0.5474], ["O", 0.7989, 0.0318, 0.007], ["O", 0.1125, 0.0753, 0.0219], ["In", 0.0692, 0.7752, 0.1671], ["Be", 0.4301, 0.1096, 0.7316], ["O", 0.4945, 0.8204, 0.1062], ["In", 0.6024, 0.4641, 0.9728], ["In", 0.0345, 0.3616, 0.9489], ["In", 0.3597, 0.7704, 0.2449], ["O", 0.1148, 0.2974, 0.1114], ["O", 0.4091, 0.4731, 0.0], ["O", 0.3272, 0.8978, 0.94], ["In", 0.1904, 0.0629, 0.5847], ["In", 0.9579, 0.4417, 0.5603], ["O", 0.2402, 0.8489, 0.1338], ["O", 0.4474, 0.4022, 0.5881], ["O", 0.8919, 0.4621, 0.2637], ["O", 0.2925, 0.9612, 0.4297], ["O", 0.9366, 0.2174, 0.991], ["In", 0.2613, 0.6116, 0.6629], ["O", 0.9264, 0.8733, 0.2263], ["In", 0.6428, 0.4516, 0.5513], ["In", 0.1157, 0.6199, 0.4064], ["Be", 0.8359, 0.7714, 0.2271], ["Be", 0.0334, 0.5017, 0.7631], ["O", 0.2609, 0.667, 0.9513], ["O", 0.3428, 0.2258, 0.4939], ["In", 0.7479, 0.0057, 0.8234], ["O", 0.0942, 0.1285, 0.4367], ["Be", 0.3516, 0.5734, 0.9177], ["O", 0.7326, 0.7521, 0.3075], ["Be", 0.7714, 0.6843, 0.0359], ["Be", 0.0464, 0.2207, 0.5206], ["In", 0.3671, 0.1111, 0.3481], ["Be", 0.2377, 0.2614, 0.1726], ["O", 0.4909, 0.795, 0.366], ["O", 0.7676, 0.0473, 0.3917], ["O", 0.5804, 0.5556, 0.6923], ["O", 0.1557, 0.7381, 0.7503], ["O", 0.1169, 0.9781, 0.7545], ["Be", 0.4654, 0.866, 0.964], ["O", 0.5243, 0.0369, 0.4171], ["In", 0.6265, 0.1524, 0.3142], ["O", 0.624, 0.506, 0.3771], ["In", 0.6554, 0.8954, 0.3835], ["Be", 0.9277, 0.5565, 0.1642], ["In", 0.365, 0.3061, 0.9073]]}, "structure_after_r2scan": {"lattice_angstrom": [[11.426, 0.012, -0.017], [0.012, 11.381, -0.152], [-0.017, -0.152, 11.385]], "sites_fractional": [["Be", 0.5393, 0.1156, 0.9325], ["In", 0.0601, 0.4053, 0.2469], ["O", 0.4196, 0.6008, 0.2327], ["O", 0.1283, 0.4583, 0.673], ["In", 0.0085, 0.826, 0.6647], ["Be", 0.7421, 0.8723, 0.6293], ["O", 0.219, 0.1386, 0.2444], ["Be", 0.5882, 0.7475, 0.0106], ["In", 0.2832, 0.3947, 0.4566], ["O", 0.8459, 0.7895, 0.5845], ["O", 0.0475, 0.5887, 0.8599], ["O", 0.3874, 0.7705, 0.6538], ["In", 0.4415, 0.8962, 0.5219], ["O", 0.097, 0.8008, 0.9781], ["Be", 0.0977, 0.1226, 0.3053], ["O", 0.6772, 0.2866, 0.4438], ["Be", 0.4443, 0.2673, 0.5786], ["O", 0.7208, 0.8163, 0.0002], ["Be", 0.5317, 0.9579, 0.1259], ["In", 0.2805, 0.883, 0.7652], ["O", 0.7183, 0.3155, 0.6891], ["O", 0.2641, 0.3759, 0.2668], ["In", 0.8467, 0.0416, 0.2216], ["O", 0.8638, 0.6746, 0.1326], ["O", 0.4332, 0.0464, 0.1675], ["O", 0.5074, 0.7538, 0.8964], ["O", 0.3648, 0.5315, 0.7878], ["In", 0.7295, 0.3881, 0.2881], ["Be", 0.1365, 0.6889, 0.8865], ["In", 0.7471, 0.2209, 0.0144], ["O", 0.9967, 0.1363, 0.2189], ["In", 0.2773, 0.0368, 0.0744], ["O", 0.3593, 0.014, 0.6612], ["O", 0.1262, 0.2285, 0.631], ["O", 0.1844, 0.7745, 0.3365], ["Be", 0.7947, 0.7832, 0.8683], ["Be", 0.7994, 0.3729, 0.7897], ["O", 0.9568, 0.497, 0.0347], ["O", 0.6601, 0.9759, 0.1867], ["Be", 0.4752, 0.4653, 0.7261], ["O", 0.3355, 0.2362, 0.0804], ["O", 0.7841, 0.0169, 0.6452], ["Be", 0.8686, 0.6601, 0.5537], ["In", 0.5594, 0.7299, 0.723], ["Be", 0.0311, 0.1742, 0.0897], ["O", 0.062, 0.5986, 0.2284], ["O", 0.5134, 0.1909, 0.662], ["Be", 0.6947, 0.9457, 0.0438], ["O", 0.0928, 0.4242, 0.4258], ["Be", 0.6029, 0.2579, 0.7557], ["O", 0.9214, 0.2667, 0.522], ["In", 0.7705, 0.1711, 0.5548], ["O", 0.1218, 0.8862, 0.5401], ["O", 0.2748, 0.5749, 0.4884], ["O", 0.5205, 0.3647, 0.8192], ["O", 0.4759, 0.2469, 0.263], ["In", 0.4228, 0.424, 0.1864], ["O", 0.4136, 0.1291, 0.8625], ["Be", 0.4618, 0.1881, 0.132], ["O", 0.6047, 0.4331, 0.1571], ["Be", 0.1528, 0.3281, 0.7185], ["O", 0.5599, 0.9807, 0.9794], ["O", 0.6181, 0.8511, 0.5636], ["O", 0.7528, 0.3786, 0.9183], ["Be", 0.9338, 0.5838, 0.9337], ["Be", 0.1897, 0.8746, 0.4279], ["O", 0.1871, 0.3221, 0.8498], ["In", 0.0289, 0.9643, 0.9163], ["Be", 0.2454, 0.7976, 0.0032], ["O", 0.9326, 0.4089, 0.7698], ["O", 0.8104, 0.5379, 0.557], ["In", 0.5985, 0.6316, 0.2521], ["O", 0.6403, 0.6284, 0.0549], ["O", 0.6489, 0.1542, 0.8453], ["O", 0.8262, 0.6546, 0.9034], ["O", 0.706, 0.8315, 0.7663], ["O", 0.9029, 0.8765, 0.8276], ["O", 0.5562, 0.2104, 0.0374], ["O", 0.7567, 0.2176, 0.2032], ["O", 0.0069, 0.6392, 0.5507], ["O", 0.7956, 0.0325, 0.0083], ["O", 0.112, 0.0752, 0.0243], ["In", 0.0708, 0.7751, 0.1671], ["Be", 0.4327, 0.1099, 0.7301], ["O", 0.494, 0.8227, 0.1027], ["In", 0.6003, 0.4631, 0.9718], ["In", 0.0316, 0.3556, 0.9476], ["In", 0.363, 0.7722, 0.2406], ["O", 0.1133, 0.2965, 0.1122], ["O", 0.4045, 0.4707, 0.0023], ["O", 0.3258, 0.8998, 0.9411], ["In", 0.1906, 0.0592, 0.5847], ["In", 0.9615, 0.4396, 0.5621], ["O", 0.241, 0.8527, 0.1354], ["O", 0.4486, 0.4027, 0.5905], ["O", 0.8878, 0.4608, 0.2541], ["O", 0.2923, 0.9629, 0.4291], ["O", 0.9351, 0.213, 0.9929], ["In", 0.264, 0.6109, 0.6652], ["O", 0.9256, 0.8723, 0.2262], ["In", 0.6443, 0.4527, 0.5544], ["In", 0.1166, 0.623, 0.408], ["Be", 0.8344, 0.7709, 0.2227], ["Be", 0.0366, 0.498, 0.766], ["O", 0.2604, 0.6674, 0.9545], ["O", 0.3402, 0.2268, 0.4964], ["In", 0.7517, 0.0066, 0.8227], ["O", 0.0893, 0.1193, 0.4378], ["Be", 0.3474, 0.5699, 0.9208], ["O", 0.7298, 0.7515, 0.3002], ["Be", 0.7703, 0.6844, 0.0287], ["Be", 0.0415, 0.2121, 0.5229], ["In", 0.3672, 0.1118, 0.3488], ["Be", 0.2356, 0.2621, 0.1746], ["O", 0.4901, 0.7988, 0.3647], ["O", 0.7669, 0.0474, 0.3925], ["O", 0.5821, 0.5541, 0.699], ["O", 0.1602, 0.7396, 0.7522], ["O", 0.1194, 0.9788, 0.7544], ["Be", 0.4638, 0.8685, 0.9634], ["O", 0.5239, 0.0395, 0.4177], ["In", 0.6255, 0.152, 0.3152], ["O", 0.6283, 0.5118, 0.3828], ["In", 0.6546, 0.8948, 0.3817], ["Be", 0.9243, 0.5557, 0.1582], ["In", 0.3637, 0.3043, 0.9093]]}, "run_times": ["r²SCAN and HSE06 on the channel's crystal in our DFT code (4 atoms): 11 s on 16 vCPUs (Intel Xeon).", "melt, quench and vibrations of the glass with PET-MAD, 6 runs (126 atoms): 3,233 to 3,414 s each on 4 vCPUs (AMD EPYC).", "r²SCAN relaxation of the glass in our DFT code, 6 runs (126 atoms): 180 to 703 s each on 16 vCPUs (AMD EPYC, Intel Xeon).", "levels of the glass in our DFT code, once with HSE06 and twice with dielectric-dependent PBE0, 6 runs (126 atoms): 231 to 621 s each on 16 vCPUs (AMD EPYC, Intel Xeon).", "melt and quench of the insulator on the channel with PET-MAD, 10 runs (312 atoms): 873 to 2,025 s each on 16 vCPUs (AMD EPYC, Intel Xeon).", "r²SCAN relaxation of the stack in our DFT code, 10 runs (402 atoms): 363 to 911 s each on 16 vCPUs (AMD EPYC, Intel Xeon)."]}